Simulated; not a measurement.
{"formula": "ScZrCoGe2", "space_group": "C2/m", "property": "relaxed structure and formation energy", "method": {"name": "r²SCAN", "program": "dft", "known_error": "On magnetic metals in our tests, it missed measured formation enthalpies by 0.08 eV per atom and volumes by 2% on average. Its competing phases and elements may have used any of our builds. Put on one zero, their energies agreed within 0.13 meV per atom in nine of ten, but about one magnetic run in fifty ended in another state."}, "notes": ["A learned potential took the relaxation's first steps, and DFT finished it. No distortion of lower symmetry was looked for, except any that an order of spins or orbitals brings, so the crystal may be unstable against one.", "The hull is built from a list of measured and predicted phases of these elements, in the same method. Most of those were relaxed by a learned potential and then loosely by DFT, which in a few left the potential's cell as it was.", "In our tests the cohesive energies of 22 transition metals missed by 0.4 eV per atom on average, and a compound carries its elements' errors in proportion.", "The states at the Fermi level are averaged over about 0.1 eV.", "A label such as Ge1 counts that element's sites, in the structure's order.", "Our list of phases has no other structure of this formula, so none was compared.", "r²SCAN puts the magnetic metals Cr, Fe and Co too low in energy beside many of their compounds, so one that has been made can seem unstable, most of all where that element is among its competing phases. In our tests, the formation energies of CoSb, Co₂P, Zr₂Co, HfCo₂, FeGe, FeSi and Cr₃Si lay about 0.1 to 0.2 eV per atom above measured ones, but those of Pt's alloys with Cr or Fe (CrPt₃, FePt, FePt₃ and Fe₃Pt) lay about as far below.", "r²SCAN can give a metal moments that are too large, or that the real one lacks, and can choose the wrong order."], "caution": "Some of these results are doubtful; see the notes after them.", "structure": {"cell": {"a": 9.99, "b": 3.993, "c": 9.597, "beta": 118.36}, "sites": [["Sc", "4i", 0.0031, 0, 0.3299], ["Zr", "4i", 0.1834, 0, 0.0978], ["Co", "4i", 0.2771, 0, 0.6281], ["Ge", "4i", 0.3521, 0, 0.4257], ["Ge", "4i", 0.4832, 0, 0.1278]], "relaxed_in": "r²SCAN", "before_relaxation": {"source": "a calculated one from the Open Quantum Materials Database", "space_group": "C2/m", "cell": {"a": 10.052, "b": 3.992, "c": 9.593, "beta": 118.21}, "sites": [["Sc", "4i", 0.0011, 0, 0.3294], ["Zr", "4i", 0.1833, 0, 0.0993], ["Co", "4i", 0.2777, 0, 0.628], ["Ge", "4i", 0.3529, 0, 0.4256], ["Ge", "4i", 0.4826, 0, 0.1285]]}}, "values": {"formation_energy_eV_per_atom": -0.762, "energy_above_hull_meV_per_atom": 5, "cohesive_energy_eV_per_atom": 5.2, "band_gap_eV": 0.0, "states_at_fermi_level_per_eV_per_atom": 0.4, "unenhanced_sommerfeld_coefficient_mJ_per_K2_per_mol_of_atoms": 0.94, "density_g_per_cm3": 6.71, "volume_Å3_per_atom": 16.85, "magnetic_order": "antiferromagnetic", "kind_of_order_is_decided_in_this_method": true, "net_moment_μB_per_formula_unit": 0.0, "dimensions_of_bonding": 3, "is_polar": false, "nearest_neighbours_Å": {"Co–Ge": 2.3, "Sc–Ge": 2.72, "Zr–Ge": 2.78}, "neighbours": {"Sc": "7 Ge at 2.72 to 3.15 Å, 4 Co (2 at 2.85, 1 at 2.87 and 1 at 3.01 Å), 1 Sc at 3.30 Å and 4 Zr (1 at 3.47, 2 at 3.52 and 1 at 3.61 Å)", "Zr": "6 Ge at 2.78 to 2.94 Å, 2 Co at 3.17 Å, 3 Zr (1 at 3.23 and 2 at 3.41 Å) and 4 Sc (1 at 3.47, 2 at 3.52 and 1 at 3.61 Å)", "Co": "4 Ge (2 at 2.30, 1 at 2.39 and 1 at 2.43 Å), 4 Sc (2 at 2.85, 1 at 2.87 and 1 at 3.01 Å), 2 Co at 3.01 Å and 2 Zr at 3.17 Å", "Ge1": "3 Co (2 at 2.30 and 1 at 2.39 Å), 1 Ge at 2.60 Å, 1 Zr at 2.78 Å and 5 Sc (2 at 2.89, 2 at 2.90 and 1 at 3.15 Å)", "Ge2": "1 Co at 2.43 Å, 1 Ge at 2.63 Å, 2 Sc at 2.72 Å and 5 Zr (2 at 2.83, 1 at 2.87 and 2 at 2.94 Å)"}, "lowest_mixture_of_other_formulas": [{"formula": "ZrCoGe", "space_group": "Pnma", "share_of_atoms": 0.6, "formation_energy_eV_per_atom": -0.682, "structure_is_from": "the Materials Project"}, {"formula": "ScGe", "space_group": "Cmcm", "share_of_atoms": 0.4, "formation_energy_eV_per_atom": -0.895, "structure_is_from": "the Materials Project"}], "energy_above_that_mixture_meV_per_atom": 5}, "notes_on_the_results": {"notes": ["The formation energy is relative to hcp Sc (ferromagnetic in r²SCAN, unlike the real metal; the moments lower that metal by about 40 meV per Sc atom), ω-Zr (lower in r²SCAN than its usual form), ferromagnetic fcc Co (lower in r²SCAN than its usual form) and diamond Ge.", "In its magnetic order, a distortion strains the crystal by up to 0.2%, which is averaged out in the structure that is given."]}, "run_times": {"relaxation_and_ground_state": ["The learned potential PET-OMat, first guess at the structure, which DFT may not use (10 atoms): 10 s on 4 vCPUs (AMD EPYC).", "r²SCAN single point, 2 runs (10 atoms): 14 s (64 k-points, spin-polarised) and 20 s (288 k-points, light settings) on 4 vCPUs (AMD EPYC).", "r²SCAN single point, 21 runs (spin-polarised): from 11 s (10 atoms, 288 k-points, light settings) to 83 s (20 atoms, 400 k-points) on 16 vCPUs (AMD EPYC), summing to 12 min.", "r²SCAN relaxation, 3 runs (spin-polarised): from 27 s (10 atoms, 240 k-points, 6 steps) to 89 s (20 atoms, 400 k-points, 5 steps) on 16 vCPUs (AMD EPYC), summing to 2.9 min.", "r²SCAN single point with band energies (20 atoms, 400 k-points, bands at 364 k-points, spin-polarised): 3.2 min on 16 vCPUs (AMD EPYC).", "Together these used 4.9 vCPU-hours."]}}